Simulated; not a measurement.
{"formula": "TlLaP2Se6", "space_group": "P2_1/c", "property": "effective masses", "method": {"name": "r²SCAN+rVV10 without spin–orbit coupling or phonons, as the bare bands' conductivity masses, averaged over each edge's carriers at 300 K", "program": "The DFT code and BoltzTraP2 26.3.1", "known_error": "In our tests against HSE06 with spin–orbit coupling, r²SCAN's mean masses were 8% off for the electrons of 12 semiconductors and 13% off for the holes of nine, which were mostly too light."}, "notes": ["A carrier's mass is the harmonic mean over directions.", "The distance to the next band is the least at one k-point, among the states within 0.1 eV of the edge.", "Spin–orbit coupling on its heavy atoms can change the masses markedly.", "Coordinates of k are in the reciprocal axes of the conventional cell.", "The remaining notes are on the crystal's structure and ground state.", "The gap in r²SCAN+rVV10 is typically 20 to 30% too narrow, by our tests."], "caution": "The crystal's structure or ground state is in some doubt; see the notes after the results.", "structure": {"cell": {"a": 12.327, "b": 7.774, "c": 11.921, "beta": 110.02}, "sites": [["Tl", "4e", 0.1302, 0.0924, 0.3759], ["La", "4e", 0.3479, 0.6042, 0.5944], ["P", "4e", 0.2047, 0.6177, 0.265], ["P", "4e", 0.3198, 0.0988, 0.7526], ["Se", "4e", 0.1037, 0.5181, 0.3673], ["Se", "4e", 0.1219, 0.7091, 0.082], ["Se", "4e", 0.2064, 0.2101, 0.1372], ["Se", "4e", 0.3271, 0.6863, 0.8638], ["Se", "4e", 0.4071, 0.1945, 0.935], ["Se", "4e", 0.4452, 0.5219, 0.1816]], "relaxed_in": "r²SCAN+rVV10", "starting_structure": "a calculated one from the Materials Project"}, "values": {"electron_mass_mₑ": 1.9, "electron_masses_by_direction_mₑ": {"at 5° from a": 1.1, "along b": 2.0, "at 5° from the normal to the ab plane": 5.5}, "electron_density_of_states_mass_mₑ": 3.7, "effective_density_of_conduction_states_at_300_K_per_cm3": 1.8e+20, "conduction_bottom_at": "near k = (0, 0.17, 0.14)", "distance_to_the_next_conduction_band_eV": 0.0, "hole_mass_mₑ": 1.8, "hole_masses_by_direction_mₑ": {"at 9° from a": 1.0, "along b": 2.6, "at 9° from the normal to the ab plane": 3.1}, "hole_density_of_states_mass_mₑ": 2.4, "effective_density_of_valence_states_at_300_K_per_cm3": 9.5e+19, "valence_top_at": "near k = (0.49, 0.12, −0.01)", "distance_to_the_next_valence_band_eV": 0.0}, "ground_state": {"method": "r²SCAN+rVV10", "program": "dft", "energy_above_hull_meV_per_atom": 0, "magnetic_order": "none"}, "notes_on_the_results": {"notes": ["The remaining notes are on the crystal's structure and ground state.", "Learned potentials relaxed some other structures of this formula and put them higher, and DFT didn't calculate them, so one may still be lower."]}, "run_times": {"this_property": ["r²SCAN+rVV10 single point with band energies, 7 runs (40 atoms, 12 k-points): from 8 s (bands at 2 k-points) to 4.8 min (bands at 320 k-points) on 16 vCPUs (Intel Xeon), summing to 15 min.", "BoltzTraP2, band interpolation and Boltzmann transport (40 atoms, 14 bands, 445 irreducible k-points): 11 s on 4 vCPUs (Intel Xeon).", "Together these used 4.0 vCPU-hours."]}}